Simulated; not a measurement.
{"formula": "Bi2NiMnO6", "space_group": "C2/c", "property": "shifts of the vibrations at Γ with pressure", "method": {"name": "harmonic modes at Γ, from force constants by displacements in r²SCAN+U, in cells with 2% less and more volume, with the shape and atoms relaxed, in the same magnetic order", "program": "The DFT code, with our own scripts for the modes and their slopes", "known_error": "We haven't tested a magnet's slopes against measurement, but in 14 insulators without moments, half of 62 measured slopes, all under 10 cm⁻¹ per GPa, were met within 0.4."}, "notes": ["A Grüneisen parameter is −d ln ν/d ln V, and a slope is that times the frequency over the bulk modulus, both at zero pressure and 0 K.", "In our tests, two codes' Grüneisen parameters differed by up to 0.15 for lines above 170 cm⁻¹, and mostly by up to 0.4 for those from 90 to 150, and none under 90 was compared. For a line near 90 cm⁻¹ that pressure softens fast, they were −5.9 and −4.4.", "Polar modes are taken at their transverse frequencies.", "The magnetic order lowers the symmetry, and so splits some lines. Their means are given.", "The cell's angles change too, so the axes' changes needn't add up to the volume's.", "The vibrations are calculated without spin–orbit coupling, which can shift them with such heavy atoms.", "The remaining notes are on the crystal's structure and ground state.", "In our tests on oxides, the gap in r²SCAN with a U missed measured ones by 0.5 eV on average, and was about as often too wide as too narrow.", "r²SCAN+U can choose the wrong magnetic order, or give one to a crystal that really has none."], "caution": "The crystal's structure or ground state is in some doubt; see the notes after the results.", "values": {"highest_mode_slope_cm-1_per_GPa": 7.0, "highest_mode_gruneisen_parameter": 1.48, "least_gruneisen_parameter_of_modes_from_50_cm-1": -0.36, "modes": [{"frequency_cm-1": 62, "symmetry": "Ag", "allowed_in": "Raman", "gruneisen_parameter": 3.1, "slope_cm-1_per_GPa": 1.4, "kinetic_energy_and_motion": "Bi 85%"}, {"frequency_cm-1": 64, "symmetry": "Au", "allowed_in": "infrared", "gruneisen_parameter": 1.9, "slope_cm-1_per_GPa": 0.9, "kinetic_energy_and_motion": "Bi 86%"}, {"frequency_cm-1": 72, "symmetry": "Bu", "allowed_in": "infrared", "gruneisen_parameter": 1.4, "slope_cm-1_per_GPa": 0.8, "kinetic_energy_and_motion": "Bi 85%"}, {"frequency_cm-1": 76, "symmetry": "Bg", "allowed_in": "Raman", "gruneisen_parameter": 1.9, "slope_cm-1_per_GPa": 1.1, "kinetic_energy_and_motion": "Bi 77%, O 19%"}, {"frequency_cm-1": 87, "symmetry": "Au", "allowed_in": "infrared", "gruneisen_parameter": 0.9, "slope_cm-1_per_GPa": 0.6, "kinetic_energy_and_motion": "Bi 71%, O 20%"}, {"frequency_cm-1": 91, "symmetry": "Bu", "allowed_in": "infrared", "gruneisen_parameter": 2.9, "slope_cm-1_per_GPa": 1.9, "kinetic_energy_and_motion": "O 52%, Bi 23%, Mn 18%"}, {"frequency_cm-1": 93, "symmetry": "Au", "allowed_in": "infrared", "gruneisen_parameter": 0.9, "slope_cm-1_per_GPa": 0.6, "kinetic_energy_and_motion": "Bi 46%, O 34%, Mn 15%"}, {"frequency_cm-1": 98, "symmetry": "Bg", "allowed_in": "Raman", "gruneisen_parameter": 0.3, "slope_cm-1_per_GPa": 0.2, "kinetic_energy_and_motion": "Bi 89%"}, {"frequency_cm-1": 102, "symmetry": "Ag", "allowed_in": "Raman", "gruneisen_parameter": 1.4, "slope_cm-1_per_GPa": 1.1, "kinetic_energy_and_motion": "Bi 95%"}, {"frequency_cm-1": 103, "symmetry": "Bg", "allowed_in": "Raman", "gruneisen_parameter": 1.1, "slope_cm-1_per_GPa": 0.8, "kinetic_energy_and_motion": "Bi 95%"}, {"frequency_cm-1": 107, "symmetry": "Ag", "allowed_in": "Raman", "gruneisen_parameter": 0.2, "slope_cm-1_per_GPa": 0.2, "kinetic_energy_and_motion": "Bi 97%"}, {"frequency_cm-1": 136, "symmetry": "Bu", "allowed_in": "infrared", "gruneisen_parameter": 0.5, "slope_cm-1_per_GPa": 0.5, "kinetic_energy_and_motion": "Bi 39%, O 28%, Mn 18%"}, {"frequency_cm-1": 144, "symmetry": "Bg", "allowed_in": "Raman", "gruneisen_parameter": 1.5, "slope_cm-1_per_GPa": 1.6, "kinetic_energy_and_motion": "O 80%"}, {"frequency_cm-1": 180, "symmetry": "Au", "allowed_in": "infrared", "gruneisen_parameter": 1.26, "slope_cm-1_per_GPa": 1.7, "kinetic_energy_and_motion": "O 38%, Ni 26%, Mn 21%"}, {"frequency_cm-1": 199, "symmetry": "Ag", "allowed_in": "Raman", "gruneisen_parameter": 1.19, "slope_cm-1_per_GPa": 1.8, "kinetic_energy_and_motion": "Ni 48%, O 39%"}, {"frequency_cm-1": 218, "symmetry": "Bu", "allowed_in": "infrared", "gruneisen_parameter": 0.92, "slope_cm-1_per_GPa": 1.5, "kinetic_energy_and_motion": "Ni 40%, O 32%, Mn 18%"}, {"frequency_cm-1": 221, "symmetry": "Bg", "allowed_in": "Raman", "gruneisen_parameter": 1.7, "slope_cm-1_per_GPa": 2.8, "kinetic_energy_and_motion": "Ni 81%"}, {"frequency_cm-1": 230, "symmetry": "Bg", "allowed_in": "Raman", "gruneisen_parameter": 1.19, "slope_cm-1_per_GPa": 2.0, "kinetic_energy_and_motion": "Ni 79%"}, {"frequency_cm-1": 231, "symmetry": "Ag", "allowed_in": "Raman", "gruneisen_parameter": 0.93, "slope_cm-1_per_GPa": 1.6, "kinetic_energy_and_motion": "O 57%, Ni 39%"}, {"frequency_cm-1": 231, "symmetry": "Au", "allowed_in": "infrared", "gruneisen_parameter": 1.19, "slope_cm-1_per_GPa": 2.0, "kinetic_energy_and_motion": "O 44%, Ni 35%, Mn 19%"}, {"frequency_cm-1": 247, "symmetry": "Bu", "allowed_in": "infrared", "gruneisen_parameter": 1.51, "slope_cm-1_per_GPa": 2.8, "kinetic_energy_and_motion": "Ni 49%, O 47%"}, {"frequency_cm-1": 265, "symmetry": "Bu", "allowed_in": "infrared", "gruneisen_parameter": 1.5, "slope_cm-1_per_GPa": 2.9, "kinetic_energy_and_motion": "Ni 48%, O 37%"}, {"frequency_cm-1": 269, "symmetry": "Bg", "allowed_in": "Raman", "gruneisen_parameter": 0.03, "slope_cm-1_per_GPa": 0.1, "kinetic_energy_and_motion": "O 90%"}, {"frequency_cm-1": 279, "symmetry": "Ag", "allowed_in": "Raman", "gruneisen_parameter": 0.38, "slope_cm-1_per_GPa": 0.8, "kinetic_energy_and_motion": "O 95%"}, {"frequency_cm-1": 280, "symmetry": "Au", "allowed_in": "infrared", "gruneisen_parameter": 0.98, "slope_cm-1_per_GPa": 2.0, "kinetic_energy_and_motion": "O 54%, Ni 23%, Mn 17%"}, {"frequency_cm-1": 290, "symmetry": "Bu", "allowed_in": "infrared", "gruneisen_parameter": 1.26, "slope_cm-1_per_GPa": 2.7, "kinetic_energy_and_motion": "O 80%"}, {"frequency_cm-1": 297, "symmetry": "Au", "allowed_in": "infrared", "gruneisen_parameter": 1.09, "slope_cm-1_per_GPa": 2.4, "kinetic_energy_and_motion": "O 58%, Mn 40%"}, {"frequency_cm-1": 315, "symmetry": "Bu", "allowed_in": "infrared", "gruneisen_parameter": 0.69, "slope_cm-1_per_GPa": 1.6, "kinetic_energy_and_motion": "O 64%, Mn 24%"}, {"frequency_cm-1": 320, "symmetry": "Bg", "allowed_in": "Raman", "gruneisen_parameter": 0.75, "slope_cm-1_per_GPa": 1.8, "kinetic_energy_and_motion": "O 90%"}, {"frequency_cm-1": 329, "symmetry": "Au", "allowed_in": "infrared", "gruneisen_parameter": 0.46, "slope_cm-1_per_GPa": 1.1, "kinetic_energy_and_motion": "O 78%, Mn 20%"}, {"frequency_cm-1": 339, "symmetry": "Ag", "allowed_in": "Raman", "gruneisen_parameter": -0.36, "slope_cm-1_per_GPa": -0.9, "kinetic_energy_and_motion": "O 99%"}, {"frequency_cm-1": 357, "symmetry": "Ag", "allowed_in": "Raman", "gruneisen_parameter": 0.35, "slope_cm-1_per_GPa": 0.9, "kinetic_energy_and_motion": "O 97%"}, {"frequency_cm-1": 361, "symmetry": "Bg", "allowed_in": "Raman", "gruneisen_parameter": 0.38, "slope_cm-1_per_GPa": 1.0, "kinetic_energy_and_motion": "O 99%"}, {"frequency_cm-1": 370, "symmetry": "Bu", "allowed_in": "infrared", "gruneisen_parameter": 0.14, "slope_cm-1_per_GPa": 0.4, "kinetic_energy_and_motion": "O 70%, Mn 29%"}, {"frequency_cm-1": 377, "symmetry": "Au", "allowed_in": "infrared", "gruneisen_parameter": -0.15, "slope_cm-1_per_GPa": -0.4, "kinetic_energy_and_motion": "O 77%, Mn 22%"}, {"frequency_cm-1": 397, "symmetry": "Au", "allowed_in": "infrared", "gruneisen_parameter": 0.38, "slope_cm-1_per_GPa": 1.1, "kinetic_energy_and_motion": "O 62%, Mn 36%"}, {"frequency_cm-1": 401, "symmetry": "Ag", "allowed_in": "Raman", "gruneisen_parameter": 0.82, "slope_cm-1_per_GPa": 2.4, "kinetic_energy_and_motion": "O 99%"}, {"frequency_cm-1": 404, "symmetry": "Bu", "allowed_in": "infrared", "gruneisen_parameter": 0.62, "slope_cm-1_per_GPa": 1.9, "kinetic_energy_and_motion": "O 53%, Mn 46%"}, {"frequency_cm-1": 404, "symmetry": "Au", "allowed_in": "infrared", "gruneisen_parameter": 0.27, "slope_cm-1_per_GPa": 0.8, "kinetic_energy_and_motion": "O 81%, Mn 18%"}, {"frequency_cm-1": 417, "symmetry": "Bg", "allowed_in": "Raman", "gruneisen_parameter": 0.26, "slope_cm-1_per_GPa": 0.8, "kinetic_energy_and_motion": "O 98%"}, {"frequency_cm-1": 418, "symmetry": "Bu", "allowed_in": "infrared", "gruneisen_parameter": 0.76, "slope_cm-1_per_GPa": 2.4, "kinetic_energy_and_motion": "O 51%, Mn 48%"}, {"frequency_cm-1": 445, "symmetry": "Ag", "allowed_in": "Raman", "gruneisen_parameter": 0.43, "slope_cm-1_per_GPa": 1.4, "kinetic_energy_and_motion": "O 100%"}, {"frequency_cm-1": 469, "symmetry": "Bu", "allowed_in": "infrared", "gruneisen_parameter": 0.8, "slope_cm-1_per_GPa": 2.8, "kinetic_energy_and_motion": "O 85%"}, {"frequency_cm-1": 470, "symmetry": "Au", "allowed_in": "infrared", "gruneisen_parameter": 1.73, "slope_cm-1_per_GPa": 6.0, "kinetic_energy_and_motion": "O 74%, Mn 26%; stretches Mn–O"}, {"frequency_cm-1": 477, "symmetry": "Bg", "allowed_in": "Raman", "gruneisen_parameter": 1.66, "slope_cm-1_per_GPa": 5.9, "kinetic_energy_and_motion": "O 99%; stretches Mn–O"}, {"frequency_cm-1": 484, "symmetry": "Ag", "allowed_in": "Raman", "gruneisen_parameter": 2.08, "slope_cm-1_per_GPa": 7.5, "kinetic_energy_and_motion": "O 100%; stretches Mn–O"}, {"frequency_cm-1": 485, "symmetry": "Bu", "allowed_in": "infrared", "gruneisen_parameter": 1.75, "slope_cm-1_per_GPa": 6.3, "kinetic_energy_and_motion": "O 82%, Mn 18%; stretches Mn–O"}, {"frequency_cm-1": 488, "symmetry": "Au", "allowed_in": "infrared", "gruneisen_parameter": 2.01, "slope_cm-1_per_GPa": 7.3, "kinetic_energy_and_motion": "O 77%, Mn 22%; stretches Mn–O"}, {"frequency_cm-1": 512, "symmetry": "Bg", "allowed_in": "Raman", "gruneisen_parameter": 1.49, "slope_cm-1_per_GPa": 5.7, "kinetic_energy_and_motion": "O 97%"}, {"frequency_cm-1": 519, "symmetry": "Ag", "allowed_in": "Raman", "gruneisen_parameter": 1.64, "slope_cm-1_per_GPa": 6.3, "kinetic_energy_and_motion": "O 99%; stretches Mn–O"}, {"frequency_cm-1": 536, "symmetry": "Bg", "allowed_in": "Raman", "gruneisen_parameter": 1.2, "slope_cm-1_per_GPa": 4.8, "kinetic_energy_and_motion": "O 99%; stretches Mn–O"}, {"frequency_cm-1": 543, "symmetry": "Bu", "allowed_in": "infrared", "gruneisen_parameter": 1.75, "slope_cm-1_per_GPa": 7.0, "kinetic_energy_and_motion": "O 88%; stretches Mn–O"}, {"frequency_cm-1": 546, "symmetry": "Bu", "allowed_in": "infrared", "gruneisen_parameter": 1.7, "slope_cm-1_per_GPa": 6.9, "kinetic_energy_and_motion": "O 92%; stretches Mn–O"}, {"frequency_cm-1": 555, "symmetry": "Au", "allowed_in": "infrared", "gruneisen_parameter": 1.03, "slope_cm-1_per_GPa": 4.2, "kinetic_energy_and_motion": "O 94%; stretches Mn–O"}, {"frequency_cm-1": 625, "symmetry": "Bg", "allowed_in": "Raman", "gruneisen_parameter": 1.49, "slope_cm-1_per_GPa": 6.9, "kinetic_energy_and_motion": "O 98%; stretches Mn–O"}, {"frequency_cm-1": 632, "symmetry": "Ag", "allowed_in": "Raman", "gruneisen_parameter": 1.42, "slope_cm-1_per_GPa": 6.6, "kinetic_energy_and_motion": "O 100%; stretches Mn–O"}, {"frequency_cm-1": 639, "symmetry": "Au", "allowed_in": "infrared", "gruneisen_parameter": 1.48, "slope_cm-1_per_GPa": 7.0, "kinetic_energy_and_motion": "O 84%, Mn 15%; stretches Mn–O"}], "bulk_modulus_GPa": 135, "percent_change_of_axes_for_1_percent_of_volume": {"a": 0.36, "b": 0.43, "c": 0.24}}, "structure": {"cell": {"a": 9.479, "b": 5.432, "c": 9.583, "beta": 107.8}, "sites": [["Bi", "8f", 0.1324, 0.2206, 0.6248], ["Ni", "4e", 0, 0.2379, 0.25], ["Mn", "4c", 0.25, 0.25, 0], ["O", "8f", 0.0912, 0.1938, 0.0819], ["O", "8f", 0.1512, 0.0382, 0.8426], ["O", "8f", 0.1604, 0.4648, 0.3862]], "relaxed_in": "r²SCAN+U (U = 2.4 eV on Ni and 1.7 eV on Mn)", "starting_structure": "a calculated one from the Materials Project"}, "ground_state": {"method": "r²SCAN+U", "program": "dft", "energy_above_hull_meV_per_atom": 15, "magnetic_order": "ferromagnetic"}, "notes_on_the_results": {"notes": ["A separate calculation of its harmonic spectrum, by frozen waves, found no imaginary mode at its own wavevectors.", "The remaining notes are on the crystal's structure and ground state.", "The crystal's relaxation began in space group C2 with 20 atoms in the primitive cell, and ended within 0.03 Å of the higher symmetry of space group C2/c.", "The gap depends on the magnetic order: on the k-points of the final runs in r²SCAN+U, an order with opposed spins at +13.3 meV per Ni or Mn atom has a gap about 0.3 eV wider than the given order's."]}, "run_times": {"this_property": ["r²SCAN+U relaxation in a fixed cell, 7 runs (20 atoms, 192 k-points, spin-polarised): from 45 s (2 steps) to 2.2 min (5 steps) on 16 vCPUs (AMD EPYC), summing to 11 min.", "r²SCAN+U finite-difference Γ-point phonons with their ground state, 3 runs (20 atoms, 96 k-points, spin-polarised): 5.8 to 18 min each on 16 vCPUs (AMD EPYC), summing to 31 min.", "Together these used 11 vCPU-hours."]}}